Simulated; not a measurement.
{"material": "amorphous Ga₀.₆Pr₀.₄O₀.₉₁N₀.₃₉ on GaN", "family": "amorphous insulators on GaN and silicon carbide", "design": {"channel": "GaN", "host": "Ga", "guest": "Pr", "share": 0.4, "nitrogen": 0.3}, "what": "one cell of amorphous Ga₀.₆Pr₀.₄O₀.₉₁N₀.₃₉", "formula": "Ga30Pr20N20O45", "method": "Quenched from the melt with the learned potential PET-MAD, which also gave the vibrations, and relaxed with its cell in r²SCAN (our DFT code). The gap with vibrations is from one snapshot, so its difference from the gap at rest is noisy. A gap is at Γ. It passes over one filled level for every 20 anions, and up to as many empty ones that are spread over fewer than ten atoms. The optical permittivity is from r²SCAN in VASP.", "check_against_measurements": {"summary": "Barriers for holes were compared with 18 photoemission values from three groups, mostly of simple oxides on GaN. A change of insulator within one group's values was 0.63 eV off, against 1.03 eV for predicting no change, but among the metal oxides alone it was hardly better than predicting no change. Barriers for electrons failed the same check (1.6 eV off, no better than no change), and oxynitrides, the interface's own dipole and the other properties are unchecked.", "properties": {"barrier for holes": {"bar": "missed, with an error in a change of 0.63 eV, where 0.5 was allowed and predicting no change gives 1.03", "least_change_taken_as_resolved": "0.65 eV"}}, "failed": {"barrier for electrons": "an error in a change of 1.63 eV, against a bar of 0.50 and 1.60 for predicting no change"}}, "known_limit": "Against 12 measured cases on GaN and SiC, ten of this method's conduction edges were within about 0.8 eV, as often high as low. MgO's was about 3 eV too low, and that of an oxide of Al and Ti 1.5 eV too high. So a change in the barrier for electrons between insulators was no better than predicting none. Where our DFT code holds a lanthanide's 4f shell in the core, it uses pslibrary's PAW files with an added f projector. That projector was set by agreement with VASP, so a repeat in VASP isn't wholly independent.", "caveats": ["The learned potential treated Pr as La. DFT has Pr with its 4f shell in the core, so the edges leave out any 4f levels.", "By our own rule, a cell is partly crystallised if its cations' strongest Bragg peak is over half a perfect crystal's. Glassy ones have 0.15 to 0.4 of it, and some lie between.", "The hybrid's gaps of these glasses can miss those of real films by about 2 eV either way. Silica's is 9.9 eV against a measured 8.9 (Afanas'ev and Stesmans, 2000), and MgO's barriers on GaN are 2.3 eV for holes and 0.1 for electrons, against a measured 1.2 and 2.8 (Supardan and colleagues, 2019)."], "quench_ps": 14.4, "partly_crystallised": false, "density_g_cm3": 5.813, "optical_permittivity_zz": 4.306, "gap_ev": {"r2scan": 2.55, "hse06": 3.395, "dielectric_dependent_pbe0": 3.975, "dielectric_dependent_pbe0_with_vibrations": 4.036}, "cations": {"Ga": {"anions_around": 4.033, "median_bond_angstrom": 1.899}, "Pr": {"anions_around": 6.7, "median_bond_angstrom": 2.501}}, "largest_force_left_ev_angstrom": 0.037, "structure_from_learned_potential": {"lattice_angstrom": [[11.983, 0.0, 0.0], [0.0, 11.983, 0.0], [0.0, 0.0, 11.983]], "sites_fractional": [["Pr", 0.7383, 0.1044, 0.6774], ["Ga", 0.2892, 0.0214, 0.313], ["Ga", 0.0054, 0.9845, 0.6964], ["Ga", 0.8904, 0.3276, 0.3238], ["Ga", 0.39, 0.0258, 0.5488], ["O", 0.6631, 0.5442, 0.8007], ["O", 0.2296, 0.6903, 0.1367], ["N", 0.5673, 0.258, 0.2523], ["Ga", 0.0114, 0.7637, 0.5423], ["Pr", 0.2676, 0.8033, 0.5158], ["O", 0.6909, 0.2971, 0.6714], ["N", 0.5914, 0.7163, 0.6402], ["Ga", 0.9065, 0.0687, 0.9272], ["O", 0.8151, 0.515, 0.5534], ["O", 0.2596, 0.0009, 0.4611], ["O", 0.0217, 0.1257, 0.0155], ["O", 0.6343, 0.3475, 0.4574], ["O", 0.8924, 0.1853, 0.2496], ["O", 0.4435, 0.6014, 0.0676], ["Ga", 0.765, 0.3644, 0.5449], ["O", 0.3927, 0.3254, 0.4713], ["Ga", 0.8231, 0.8608, 0.9337], ["Ga", 0.4652, 0.9212, 0.0931], ["Ga", 0.4604, 0.1643, 0.1706], ["Pr", 0.976, 0.8485, 0.2199], ["Pr", 0.249, 0.9796, 0.7934], ["Pr", 0.62, 0.6555, 0.9974], ["N", 0.9186, 0.4866, 0.0207], ["O", 0.3386, 0.136, 0.6439], ["Ga", 0.2009, 0.3975, 0.8273], ["O", 0.3111, 0.6458, 0.4137], ["Pr", 0.5357, 0.8563, 0.7697], ["Ga", 0.5949, 0.7937, 0.5062], ["O", 0.5853, 0.0511, 0.7961], ["O", 0.8029, 0.9936, 0.0166], ["N", 0.9251, 0.7667, 0.0086], ["N", 0.6126, 0.7363, 0.3649], ["Pr", 0.7828, 0.6321, 0.3353], ["N", 0.0926, 0.4896, 0.5341], ["Pr", 0.4477, 0.6702, 0.2641], ["O", 0.9003, 0.0195, 0.5889], ["Ga", 0.9913, 0.4703, 0.8827], ["N", 0.5317, 0.0663, 0.0652], ["Ga", 0.9661, 0.5197, 0.6191], ["Ga", 0.0099, 0.2176, 0.8041], ["N", 0.682, 0.9343, 0.5412], ["O", 0.3201, 0.4154, 0.9241], ["O", 0.7105, 0.7957, 0.8551], ["N", 0.0728, 0.3313, 0.8875], ["Ga", 0.7726, 0.446, 0.1047], ["Ga", 0.5909, 0.0028, 0.4326], ["O", 0.5575, 0.5118, 0.2683], ["O", 0.4524, 0.4785, 0.6738], ["O", 0.8991, 0.472, 0.7593], ["O", 0.1628, 0.7777, 0.8529], ["O", 0.1607, 0.1056, 0.2644], ["Ga", 0.5008, 0.1083, 0.9133], ["Pr", 0.2963, 0.5008, 0.5532], ["O", 0.2985, 0.4671, 0.2483], ["O", 0.0947, 0.8799, 0.6212], ["N", 0.3339, 0.1168, 0.8992], ["O", 0.1199, 0.9019, 0.0546], ["O", 0.2556, 0.3406, 0.6953], ["N", 0.3296, 0.9371, 0.1902], ["N", 0.8597, 0.1774, 0.8209], ["Pr", 0.1454, 0.5848, 0.2966], ["Pr", 0.4745, 0.2893, 0.6666], ["O", 0.466, 0.9085, 0.4651], ["Ga", 0.1999, 0.2047, 0.6343], ["Ga", 0.0438, 0.3613, 0.4673], ["Ga", 0.0437, 0.8338, 0.933], ["N", 0.1007, 0.1165, 0.7239], ["O", 0.1324, 0.5451, 0.8405], ["O", 0.5277, 0.1261, 0.5094], ["Pr", 0.783, 0.664, 0.7007], ["O", 0.5133, 0.2677, 0.8861], ["O", 0.4717, 0.68, 0.843], ["Ga", 0.6428, 0.389, 0.3069], ["Pr", 0.7254, 0.1236, 0.1551], ["Ga", 0.2534, 0.8348, 0.102], ["Pr", 0.4587, 0.4206, 0.1219], ["O", 0.3724, 0.9141, 0.6675], ["N", 0.9541, 0.9357, 0.8432], ["O", 0.2549, 0.6642, 0.6588], ["Pr", 0.3094, 0.6406, 0.9407], ["O", 0.1478, 0.2393, 0.4938], ["N", 0.5592, 0.8035, 0.1282], ["N", 0.8937, 0.2897, 0.4821], ["O", 0.7593, 0.6106, 0.1302], ["O", 0.8598, 0.7655, 0.5044], ["O", 0.6423, 0.9979, 0.2905], ["N", 0.0518, 0.3622, 0.3018], ["Ga", 0.8275, 0.9158, 0.4876], ["Ga", 0.65, 0.8424, 0.2482], ["Ga", 0.534, 0.5945, 0.7248], ["Pr", 0.2059, 0.0861, 0.0678], ["N", 0.3372, 0.2491, 0.1103], ["O", 0.9156, 0.9581, 0.3694], ["O", 0.7964, 0.2851, 0.0503], ["O", 0.3984, 0.1335, 0.3159], ["N", 0.9894, 0.6714, 0.6689], ["N", 0.7879, 0.4259, 0.2628], ["O", 0.9725, 0.6518, 0.2251], ["Ga", 0.1262, 0.6733, 0.7412], ["Ga", 0.9078, 0.6315, 0.0816], ["O", 0.3554, 0.8594, 0.9781], ["O", 0.639, 0.4503, 0.0237], ["Ga", 0.3598, 0.2655, 0.9501], ["Pr", 0.2527, 0.2941, 0.3108], ["Ga", 0.5035, 0.2417, 0.4012], ["Pr", 0.9864, 0.2997, 0.0961], ["Pr", 0.0062, 0.1167, 0.4068], ["Pr", 0.7256, 0.3618, 0.8648], ["O", 0.094, 0.7576, 0.4118], ["O", 0.8004, 0.8098, 0.24]]}, "structure_after_r2scan": {"lattice_angstrom": [[11.84, -0.186, 0.288], [-0.186, 12.318, 0.093], [0.288, 0.093, 11.586]], "sites_fractional": [["Pr", 0.7381, 0.1087, 0.6754], ["Ga", 0.286, 0.0156, 0.315], ["Ga", 0.0099, 0.9869, 0.6908], ["Ga", 0.8785, 0.3269, 0.3276], ["Ga", 0.395, 0.0226, 0.5539], ["O", 0.6564, 0.5429, 0.8023], ["O", 0.2174, 0.7062, 0.1218], ["N", 0.5657, 0.2656, 0.25], ["Ga", 0.012, 0.7665, 0.5448], ["Pr", 0.2725, 0.8044, 0.5211], ["O", 0.6856, 0.2949, 0.6791], ["N", 0.5941, 0.7212, 0.6465], ["Ga", 0.9084, 0.0589, 0.9276], ["O", 0.8138, 0.5203, 0.547], ["O", 0.264, 0.9958, 0.47], ["O", 0.0116, 0.1254, 0.0252], ["O", 0.6242, 0.3503, 0.4745], ["O", 0.872, 0.1883, 0.2564], ["O", 0.4358, 0.6005, 0.0797], ["Ga", 0.7607, 0.3711, 0.5515], ["O", 0.3851, 0.3151, 0.4677], ["Ga", 0.8256, 0.8536, 0.9452], ["Ga", 0.4775, 0.9306, 0.094], ["Ga", 0.4595, 0.1727, 0.165], ["Pr", 0.9963, 0.834, 0.2264], ["Pr", 0.2509, 0.9878, 0.8023], ["Pr", 0.6147, 0.6469, 0.9949], ["N", 0.9189, 0.4909, 0.0232], ["O", 0.3427, 0.135, 0.6462], ["Ga", 0.2009, 0.3943, 0.8226], ["O", 0.3121, 0.6578, 0.4066], ["Pr", 0.5285, 0.8523, 0.7893], ["Ga", 0.5974, 0.8002, 0.5103], ["O", 0.5829, 0.0438, 0.7942], ["O", 0.7974, 0.9845, 0.0216], ["N", 0.9352, 0.7691, 0.0175], ["N", 0.6169, 0.7429, 0.3654], ["Pr", 0.7788, 0.6299, 0.3422], ["N", 0.0928, 0.4904, 0.5146], ["Pr", 0.458, 0.6782, 0.2676], ["O", 0.9043, 0.0243, 0.5848], ["Ga", 0.9878, 0.4661, 0.8781], ["N", 0.5339, 0.0777, 0.0616], ["Ga", 0.9657, 0.5225, 0.6113], ["Ga", 0.0066, 0.2143, 0.8028], ["N", 0.6855, 0.9388, 0.5412], ["O", 0.3173, 0.4177, 0.9224], ["O", 0.7161, 0.7849, 0.8631], ["N", 0.0657, 0.3296, 0.8844], ["Ga", 0.7692, 0.4506, 0.1084], ["Ga", 0.5979, 0.0011, 0.429], ["O", 0.5513, 0.5142, 0.2892], ["O", 0.4554, 0.4826, 0.6572], ["O", 0.8955, 0.4622, 0.7542], ["O", 0.1715, 0.7652, 0.8489], ["O", 0.157, 0.0968, 0.2746], ["Ga", 0.4977, 0.1133, 0.9066], ["Pr", 0.3068, 0.5002, 0.5315], ["O", 0.2945, 0.466, 0.2801], ["O", 0.0951, 0.8782, 0.6191], ["N", 0.3327, 0.1266, 0.9054], ["O", 0.1441, 0.9182, 0.0164], ["O", 0.2582, 0.3406, 0.6861], ["N", 0.3275, 0.9427, 0.1812], ["N", 0.8554, 0.1672, 0.8246], ["Pr", 0.1422, 0.5856, 0.308], ["Pr", 0.4799, 0.2979, 0.6526], ["O", 0.4686, 0.9062, 0.4633], ["Ga", 0.2061, 0.203, 0.6318], ["Ga", 0.039, 0.3569, 0.467], ["Ga", 0.0505, 0.8313, 0.9219], ["N", 0.1033, 0.1144, 0.7276], ["O", 0.1347, 0.5373, 0.8377], ["O", 0.5311, 0.1211, 0.5045], ["Pr", 0.7815, 0.6675, 0.7032], ["O", 0.5162, 0.2711, 0.8749], ["O", 0.4641, 0.6689, 0.8479], ["Ga", 0.6347, 0.3925, 0.3192], ["Pr", 0.7243, 0.1251, 0.1414], ["Ga", 0.2657, 0.8443, 0.0789], ["Pr", 0.4532, 0.4266, 0.1413], ["O", 0.3772, 0.9134, 0.6758], ["N", 0.9562, 0.9311, 0.8415], ["O", 0.2626, 0.6529, 0.6501], ["Pr", 0.2984, 0.6253, 0.9462], ["O", 0.137, 0.2363, 0.4962], ["N", 0.5676, 0.8117, 0.1206], ["N", 0.8856, 0.2918, 0.4908], ["O", 0.7551, 0.6122, 0.1309], ["O", 0.8581, 0.769, 0.5157], ["O", 0.6515, 0.9957, 0.2812], ["N", 0.0464, 0.3453, 0.2943], ["Ga", 0.8325, 0.9151, 0.4865], ["Ga", 0.6652, 0.8437, 0.2403], ["Ga", 0.5298, 0.5949, 0.7218], ["Pr", 0.1971, 0.0952, 0.074], ["N", 0.3371, 0.258, 0.114], ["O", 0.933, 0.9517, 0.3659], ["O", 0.789, 0.2951, 0.0487], ["O", 0.3916, 0.1317, 0.313], ["N", 0.9931, 0.6652, 0.6695], ["N", 0.7843, 0.4308, 0.2711], ["O", 0.9701, 0.6417, 0.2346], ["Ga", 0.1317, 0.6635, 0.7378], ["Ga", 0.9099, 0.6321, 0.0849], ["O", 0.383, 0.8717, 0.9592], ["O", 0.6319, 0.4514, 0.0322], ["Ga", 0.3635, 0.2739, 0.9488], ["Pr", 0.2442, 0.2865, 0.3144], ["Ga", 0.4924, 0.2281, 0.3956], ["Pr", 0.9787, 0.3026, 0.093], ["Pr", 0.9926, 0.1219, 0.4011], ["Pr", 0.717, 0.3628, 0.8661], ["O", 0.0982, 0.7579, 0.4072], ["O", 0.8132, 0.8047, 0.2445]]}, "run_times": ["r²SCAN and HSE06 on the channel's crystal in our DFT code (4 atoms): 11 s on 16 vCPUs (Intel Xeon).", "melt, quench and vibrations of the glass with PET-MAD, 6 runs (115 atoms): 2,279 to 2,431 s each on 4 vCPUs (AMD EPYC).", "r²SCAN relaxation of the glass in our DFT code, 6 runs (115 atoms): 299 to 989 s each on 16 vCPUs (AMD EPYC, Intel Xeon).", "levels of the glass in our DFT code, once with HSE06 and twice with dielectric-dependent PBE0, 6 runs (115 atoms): 320 to 1,504 s each on 16 vCPUs (AMD EPYC, Intel Xeon).", "melt and quench of the insulator on the channel with PET-MAD, 10 runs (291 atoms): 969 to 2,216 s each on 16 vCPUs (AMD EPYC).", "r²SCAN relaxation of the stack in our DFT code, 10 runs (381 atoms): 494 to 2,334 s each on 16 vCPUs (AMD EPYC, Intel Xeon)."]}